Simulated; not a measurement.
{"material": "CrB on GaAs(001)", "family": "metallic compounds on III–V and II–VI semiconductors", "design": {"semiconductor": "GaAs", "face": "(001)", "contact": "CrB"}, "name": "CrB on GaAs(001)", "semiconductor": "GaAs", "semiconductor_face": "(001)", "contact": "CrB", "contact_structure": "relaxed from COD 9008948", "contact_space_group": "Cmcm", "spin": "none, so any magnetic order is left out", "terminating_element": null, "segregated_element": null, "method": "Periodic cells of alternating semiconductor and contact, each with two interfaces and its own orientation of the contact, which takes the strain. The learned potential PET-MAD chose each cell's endings and arrangement. Our DFT code then relaxed all but the semiconductor's middle in r²SCAN (PAW, 480 eV). A barrier joins r²SCAN's Fermi level to the bulk's HSE06 band edges through the electrostatic potential in that middle, with spin–orbit coupling in the valence edge. It and the interface energy are means of the cell's two interfaces. The interface energy is against the bulk semiconductor and the strained contact, whose strain energy is the learned potential's, at the chemical potentials given, which are in the middle of any range that is left free, and against the pure element for any added atoms. That with no reservoir has each cell at the potentials that favour it least, of those that the two crystals allow. A relaxation has settled once its forces are under 0.12 eV/Å and the next step promises under 0.03 eV, or once they are under 0.35 eV/Å and two steps have gained under 0.03 eV.", "check_against_measurements": {"summary": "This method failed its comparison with measurements on such contacts. Against 47 published barriers of cleanly laid contacts on III–V crystals, nearly all pure metals and two on an antimony-covered face, it was 0.30 eV off (root mean square), and 0.19 eV too low on average. The difference between two contacts on one crystal was 0.22 eV off, which is worse than the 0.17 eV of predicting none, though the difference between two semiconductors under one metal did beat that. These compounds, the ordered alloys and interface energies are unchecked. So these values are this method's, and aren't known to be a real contact's.", "properties": {}}, "notes": ["arsenic's chemical potential is against its layers as r²SCAN relaxed them, which lie much further apart than in grey arsenic", "every interface is clean and at 0 K; the search lets the outer 3 to 4 Å of each crystal mix, which for a reactive metal can take up most or all of the contact, as that may be only 11 Å thick", "the search is short and can miss the lowest arrangement, and the barriers have no image lowering or band bending", "the k-mesh is shifted to leave out the zone's centre, so states at a band's very edge aren't sampled; a negative barrier means that the Fermi level lies in the band, and its size is rough", "VASP supplied the band edges' small steps from the k-mesh to the true extrema, and the spin–orbit shift"], "caution": "Some of these results are doubtful; see the notes after them.", "electron_barrier_eV": 0.46, "hole_barrier_eV": 0.77, "hse06_band_gap_eV": 1.23, "interface_energy_J_per_m2": 2.17, "interface_energy_with_no_reservoir_J_per_m2": 2.33, "values_are": "means over the cells", "cells_without_a_result": 0, "barrier_standard_error_eV": 0.17, "barrier_standard_error_is": "from these cells' scatter", "chemical_potentials_against_the_elements_eV": {"Ga": -0.45, "As": -0.45, "Cr": -0.54, "B": -0.54}, "cells": [{"contact_face": "(010)", "contact_strains_percent": [-2.3, -2.4], "area_angstrom2": 64.3, "formula": "As36B64Cr64Ga32", "electron_barrier_eV": 0.29, "hole_barrier_eV": 0.93, "interface_energy_J_per_m2": 1.97, "k_mesh": [4, 4, 1], "largest_force_eV_per_angstrom": 0.031, "relaxation_settled": true, "thickest_mixed_layer_angstrom": 0.0, "contact_atoms": 128, "contact_atoms_over_3.6_angstrom_from_the_semiconductors": 80, "structure_from_the_learned_potential": {"lattice_angstrom": [[8.019, 0.0, 0.0], [0.0, 8.019, 0.0], [-0.008, 2.017, 40.073]], "species": ["Cr", "Cr", "Cr", "Cr", "Cr", "Cr", "Cr", "Cr", "B", "B", "B", "B", "B", "B", "B", "B", "B", "B", "B", "B", "B", "B", "B", "B", "Cr", "Cr", "Cr", "Cr", "Cr", "Cr", "Cr", "Cr", "As", "As", "As", "As", "Ga", "Ga", "Ga", "Ga", "As", "As", "As", "As", "Ga", "Ga", "Ga", "Ga", "As", "As", "As", "As", "Ga", "Ga", "Ga", "Ga", "As", "As", "As", "As", "Ga", "Ga", "Ga", "Ga", "As", "As", "As", "As", "Ga", "Ga", "Ga", "Ga", "As", "As", "As", "As", "Ga", "Ga", "Ga", "Ga", "As", "As", "As", "As", "Ga", "Ga", "Ga", "Ga", "As", "As", "As", "As", "Ga", "Ga", "Ga", "Ga", "As", "As", "As", "As", "Cr", "Cr", "Cr", "Cr", "Cr", "Cr", "Cr", "Cr", "B", "B", "B", "B", "B", "B", "B", "B", "B", "B", "B", "B", "B", "B", "B", "B", "Cr", "Cr", "Cr", "Cr", "Cr", "Cr", "Cr", "Cr", "Cr", "Cr", "Cr", "Cr", "Cr", "Cr", "Cr", "Cr", "B", "B", "B", "B", "B", "B", "B", "B", "B", "B", "B", "B", "B", "B", "B", "B", "Cr", "Cr", "Cr", "Cr", "Cr", "Cr", "Cr", "Cr", "Cr", "Cr", "Cr", "Cr", "Cr", "Cr", "Cr", "Cr", "B", "B", "B", "B", "B", "B", "B", "B", "B", "B", "B", "B", "B", "B", "B", "B", "Cr", "Cr", "Cr", "Cr", "Cr", "Cr", "Cr", "Cr"], "cartesian_positions_angstrom": [[5.021, 2.994, -15.279], [5.021, 7.003, -15.279], [1.011, 2.994, -15.279], [1.011, 7.003, -15.279], [7.02, 4.996, -15.28], [3.01, 4.996, -15.28], [3.01, 0.986, -15.28], [7.02, 0.986, -15.28], [7.013, 3.0, -14.616], [3.003, 7.01, -14.616], [7.013, 7.01, -14.616], [3.003, 3.0, -14.616], [5.028, 0.979, -14.616], [1.018, 4.988, -14.616], [5.028, 4.988, -14.616], [1.018, 0.979, -14.616], [0.006, 5.999, -13.686], [4.016, 5.999, -13.686], [0.006, 1.99, -13.686], [4.016, 1.99, -13.686], [6.022, 3.995, -13.568], [6.022, 8.005, -13.568], [2.012, 3.995, -13.568], [2.012, 8.005, -13.568], [4.017, 3.994, -12.986], [0.008, 3.994, -12.986], [4.017, 8.004, -12.986], [0.008, 8.004, -12.986], [6.022, 1.99, -12.968], [2.013, 6.0, -12.968], [6.022, 6.0, -12.968], [2.013, 1.99, -12.968], [4.015, 6.001, -11.405], [0.005, 6.001, -11.405], [0.005, 1.991, -11.405], [4.015, 1.991, -11.405], [2.007, 1.999, -9.908], [2.007, 6.009, -9.908], [6.017, 6.009, -9.908], [6.017, 1.999, -9.908], [2.006, 4.004, -8.524], [6.016, 4.004, -8.524], [2.006, 8.014, -8.524], [6.016, 8.014, -8.524], [4.011, 4.008, -7.092], [4.011, -0.002, -7.092], [0.001, -0.002, -7.092], [0.001, 4.008, -7.092], [4.01, 6.012, -5.688], [4.01, 2.002, -5.688], [8.02, 6.012, -5.687], [8.02, 2.002, -5.687], [6.015, 2.005, -4.253], [6.015, 6.015, -4.253], [2.005, 2.005, -4.253], [2.005, 6.015, -4.253], [6.015, 4.01, -2.835], [6.015, 0.0, -2.835], [2.005, 4.01, -2.835], [2.005, 0.0, -2.835], [0.0, 0.0, -1.418], [0.0, 4.01, -1.418], [4.01, 0.0, -1.418], [4.01, 4.01, -1.418], [0.0, 2.005, 0.0], [0.0, 6.015, 0.0], [4.01, 2.005, 0.0], [4.01, 6.015, 0.0], [2.005, 6.015, 1.418], [2.005, 2.005, 1.418], [6.015, 6.015, 1.418], [6.015, 2.005, 1.418], [2.005, 0.0, 2.835], [2.005, 4.01, 2.835], [6.015, 0.0, 2.835], [6.015, 4.01, 2.835], [4.01, 4.01, 4.253], [4.01, 0.0, 4.253], [8.019, 4.01, 4.253], [8.019, 0.0, 4.253], [4.009, 6.014, 5.687], [4.009, 2.005, 5.687], [8.019, 6.014, 5.687], [8.019, 2.005, 5.687], [6.014, 6.019, 7.092], [6.014, 2.009, 7.092], [2.004, 6.018, 7.093], [2.004, 2.009, 7.093], [6.018, 4.012, 8.524], [2.008, 4.012, 8.525], [6.017, 8.022, 8.524], [2.008, 0.003, 8.525], [0.003, 4.011, 9.908], [4.013, 4.011, 9.908], [4.013, 8.021, 9.908], [0.003, 8.021, 9.908], [8.013, 2.005, 11.404], [4.003, 2.005, 11.404], [4.003, 6.014, 11.404], [8.013, 6.014, 11.404], [4.005, 8.017, 12.968], [8.015, 8.017, 12.968], [8.015, 4.008, 12.968], [4.005, 4.008, 12.968], [2.0, 6.013, 12.984], [6.01, 6.013, 12.984], [2.0, 2.003, 12.984], [6.01, 2.003, 12.984], [2.0, 8.017, 13.566], [6.01, 8.017, 13.566], [2.0, 4.007, 13.566], [6.01, 4.007, 13.566], [8.014, 6.011, 13.686], [4.004, 2.001, 13.686], [8.014, 2.001, 13.686], [4.004, 6.011, 13.686], [1.006, 0.99, 14.616], [5.016, 0.99, 14.616], [5.016, 4.999, 14.616], [1.006, 4.999, 14.616], [2.993, 7.024, 14.616], [7.003, 7.024, 14.616], [7.003, 3.015, 14.616], [2.993, 3.015, 14.616], [5.01, 3.008, 15.279], [1.0, 3.008, 15.279], [1.0, 7.017, 15.279], [5.01, 7.017, 15.279], [3.001, 0.996, 15.279], [7.011, 0.996, 15.279], [3.001, 5.006, 15.279], [7.011, 5.006, 15.279], [7.012, 7.015, 16.914], [5.008, 5.01, 16.914], [7.012, 3.005, 16.914], [5.008, 1.0, 16.914], [3.002, 7.015, 16.914], [0.998, 5.01, 16.914], [3.002, 3.005, 16.914], [0.998, 1.0, 16.914], [5.007, 7.014, 17.554], [3.003, 5.009, 17.554], [5.007, 3.004, 17.554], [3.003, 0.999, 17.554], [0.998, 7.014, 17.554], [7.013, 5.009, 17.554], [0.998, 3.004, 17.554], [7.013, 0.999, 17.554], [6.01, 6.011, 18.579], [4.006, 4.007, 18.579], [6.01, 2.002, 18.579], [4.006, 8.016, 18.579], [2.001, 6.011, 18.579], [-0.004, 4.007, 18.579], [2.001, 2.002, 18.579], [-0.004, 8.016, 18.579], [4.006, 6.012, 19.216], [2.001, 4.007, 19.216], [4.006, 2.002, 19.216], [2.001, 8.017, 19.216], [-0.004, 6.012, 19.216], [6.011, 4.007, 19.216], [-0.004, 2.002, 19.216], [6.011, 8.017, 19.216], [6.011, 6.012, 20.856], [4.006, 4.007, 20.857], [6.011, 2.002, 20.856], [4.006, 8.017, 20.857], [2.002, 6.012, 20.856], [-0.003, 4.007, 20.857], [2.002, 2.002, 20.856], [-0.003, 8.017, 20.857], [4.006, 6.011, 21.493], [2.001, 4.006, 21.493], [4.006, 2.002, 21.493], [2.001, 8.016, 21.493], [8.016, 6.011, 21.493], [6.011, 4.006, 21.493], [8.016, 2.002, 21.493], [6.011, 8.016, 21.493], [5.009, 5.009, 22.517], [3.004, 3.004, 22.517], [5.009, 0.999, 22.517], [3.004, 7.014, 22.517], [0.999, 5.009, 22.517], [7.014, 3.004, 22.517], [0.999, 0.999, 22.517], [7.014, 7.014, 22.517], [3.005, 5.01, 23.16], [1.0, 3.004, 23.159], [3.005, 1.0, 23.16], [1.0, 7.014, 23.159], [7.014, 5.01, 23.16], [5.01, 3.004, 23.159], [7.014, 1.0, 23.16], [5.01, 7.014, 23.159]]}, "structure_relaxed_in_r2scan": {"lattice_angstrom": [[8.019, 0.0, 0.0], [0.0, 8.019, 0.0], [-0.006, 2.019, 40.088]], "species": ["Cr", "Cr", "Cr", "Cr", "Cr", "Cr", "Cr", "Cr", "B", "B", "B", "B", "B", "B", "B", "B", "B", "B", "B", "B", "B", "B", "B", "B", "Cr", "Cr", "Cr", "Cr", "Cr", "Cr", "Cr", "Cr", "As", "As", "As", "As", "Ga", "Ga", "Ga", "Ga", "As", "As", "As", "As", "Ga", "Ga", "Ga", "Ga", "As", "As", "As", "As", "Ga", "Ga", "Ga", "Ga", "As", "As", "As", "As", "Ga", "Ga", "Ga", "Ga", "As", "As", "As", "As", "Ga", "Ga", "Ga", "Ga", "As", "As", "As", "As", "Ga", "Ga", "Ga", "Ga", "As", "As", "As", "As", "Ga", "Ga", "Ga", "Ga", "As", "As", "As", "As", "Ga", "Ga", "Ga", "Ga", "As", "As", "As", "As", "Cr", "Cr", "Cr", "Cr", "Cr", "Cr", "Cr", "Cr", "B", "B", "B", "B", "B", "B", "B", "B", "B", "B", "B", "B", "B", "B", "B", "B", "Cr", "Cr", "Cr", "Cr", "Cr", "Cr", "Cr", "Cr", "Cr", "Cr", "Cr", "Cr", "Cr", "Cr", "Cr", "Cr", "B", "B", "B", "B", "B", "B", "B", "B", "B", "B", "B", "B", "B", "B", "B", "B", "Cr", "Cr", "Cr", "Cr", "Cr", "Cr", "Cr", "Cr", "Cr", "Cr", "Cr", "Cr", "Cr", "Cr", "Cr", "Cr", "B", "B", "B", "B", "B", "B", "B", "B", "B", "B", "B", "B", "B", "B", "B", "B", "Cr", "Cr", "Cr", "Cr", "Cr", "Cr", "Cr", "Cr"], "cartesian_positions_angstrom": [[5.02, 2.998, -15.291], [5.02, 7.008, -15.291], [1.011, 2.998, -15.291], [1.011, 7.008, -15.291], [7.016, 4.992, -15.291], [3.006, 4.992, -15.291], [3.006, 0.983, -15.291], [7.016, 0.983, -15.291], [7.014, 3.0, -14.619], [3.005, 7.01, -14.619], [7.014, 7.01, -14.619], [3.005, 3.0, -14.619], [5.022, 0.98, -14.619], [1.012, 4.99, -14.619], [5.022, 4.99, -14.619], [1.012, 0.98, -14.619], [0.004, 6.0, -13.672], [4.013, 6.0, -13.672], [0.004, 1.99, -13.672], [4.013, 1.99, -13.672], [6.018, 3.995, -13.591], [6.018, 8.005, -13.591], [2.009, 3.995, -13.591], [2.009, 8.005, -13.591], [4.013, 3.995, -12.984], [0.004, 3.995, -12.984], [4.013, 8.005, -12.984], [0.004, 8.005, -12.984], [6.018, 1.99, -12.996], [2.008, 6.0, -12.996], [6.018, 6.0, -12.996], [2.008, 1.99, -12.996], [4.012, 6.0, -11.373], [0.003, 6.0, -11.373], [0.003, 1.99, -11.373], [4.012, 1.99, -11.373], [2.007, 1.996, -9.917], [2.007, 6.006, -9.917], [6.017, 6.006, -9.917], [6.017, 1.996, -9.917], [2.006, 4.002, -8.517], [6.016, 4.002, -8.517], [2.006, 8.011, -8.516], [6.016, 8.011, -8.516], [4.011, 4.005, -7.096], [4.011, -0.005, -7.095], [0.001, -0.005, -7.095], [0.001, 4.005, -7.096], [4.01, 6.01, -5.672], [4.01, 2.001, -5.672], [8.02, 6.01, -5.672], [8.02, 2.001, -5.672], [6.015, 2.005, -4.253], [6.015, 6.015, -4.253], [2.005, 2.005, -4.253], [2.005, 6.015, -4.253], [6.015, 4.01, -2.835], [6.015, 0.0, -2.835], [2.005, 4.01, -2.835], [2.005, 0.0, -2.835], [0.0, 0.0, -1.418], [0.0, 4.01, -1.418], [4.01, 0.0, -1.418], [4.01, 4.01, -1.418], [0.0, 2.005, 0.0], [0.0, 6.015, 0.0], [4.01, 2.005, 0.0], [4.01, 6.015, 0.0], [2.005, 6.015, 1.418], [2.005, 2.005, 1.418], [6.015, 6.015, 1.418], [6.015, 2.005, 1.418], [2.005, 0.0, 2.835], [2.005, 4.01, 2.835], [6.015, 0.0, 2.835], [6.015, 4.01, 2.835], [4.01, 4.01, 4.253], [4.01, 0.0, 4.253], [8.019, 4.01, 4.253], [8.019, 0.0, 4.253], [4.009, 6.015, 5.672], [4.009, 2.005, 5.672], [8.02, 6.015, 5.672], [8.02, 2.005, 5.673], [6.014, 6.015, 7.095], [6.014, 2.005, 7.095], [2.004, 6.015, 7.096], [2.004, 2.005, 7.096], [6.014, 4.01, 8.515], [2.004, 4.01, 8.517], [6.014, 8.02, 8.515], [2.004, 0.0, 8.517], [-0.001, 4.01, 9.917], [4.01, 4.01, 9.917], [4.01, 8.019, 9.917], [-0.001, 8.019, 9.917], [8.017, 2.005, 11.371], [4.008, 2.005, 11.371], [4.008, 6.014, 11.371], [8.017, 6.014, 11.371], [4.008, 8.019, 12.993], [8.017, 8.019, 12.993], [8.017, 4.009, 12.993], [4.008, 4.009, 12.993], [2.003, 6.014, 12.983], [6.012, 6.014, 12.984], [2.003, 2.004, 12.983], [6.012, 2.004, 12.984], [2.003, 8.019, 13.589], [6.012, 8.019, 13.589], [2.003, 4.009, 13.589], [6.012, 4.009, 13.589], [8.017, 6.014, 13.67], [4.008, 2.004, 13.67], [8.017, 2.004, 13.67], [4.008, 6.014, 13.67], [1.008, 0.995, 14.617], [5.018, 0.995, 14.617], [5.018, 5.005, 14.617], [1.008, 5.005, 14.617], [2.997, 7.022, 14.617], [7.007, 7.022, 14.617], [7.007, 3.013, 14.617], [2.997, 3.013, 14.617], [5.014, 3.011, 15.289], [1.005, 3.011, 15.289], [1.005, 7.021, 15.289], [5.014, 7.021, 15.289], [3.0, 0.997, 15.289], [7.01, 0.997, 15.289], [3.0, 5.007, 15.289], [7.01, 5.007, 15.289], [7.015, 7.015, 16.902], [5.009, 5.012, 16.902], [7.015, 3.006, 16.902], [5.009, 1.002, 16.902], [3.006, 7.015, 16.902], [1.0, 5.012, 16.902], [3.006, 3.006, 16.902], [1.0, 1.002, 16.902], [5.01, 7.016, 17.56], [3.004, 5.011, 17.56], [5.01, 3.007, 17.56], [3.004, 1.001, 17.56], [1.0, 7.016, 17.56], [7.014, 5.011, 17.56], [1.0, 3.007, 17.56], [7.014, 1.001, 17.56], [6.012, 6.014, 18.582], [4.007, 4.009, 18.583], [6.012, 2.004, 18.582], [4.007, 8.018, 18.583], [2.002, 6.014, 18.582], [-0.002, 4.009, 18.583], [2.002, 2.004, 18.582], [-0.002, 8.018, 18.583], [4.007, 6.014, 19.223], [2.002, 4.009, 19.225], [4.007, 2.004, 19.223], [2.002, 8.018, 19.225], [-0.002, 6.014, 19.223], [6.012, 4.009, 19.225], [-0.002, 2.004, 19.223], [6.012, 8.018, 19.225], [6.012, 6.014, 20.861], [4.007, 4.009, 20.862], [6.012, 2.004, 20.861], [4.007, 8.018, 20.862], [2.002, 6.014, 20.861], [-0.002, 4.009, 20.862], [2.002, 2.004, 20.861], [-0.002, 8.018, 20.862], [4.007, 6.014, 21.503], [2.002, 4.009, 21.503], [4.007, 2.004, 21.503], [2.002, 8.018, 21.503], [8.017, 6.014, 21.503], [6.012, 4.009, 21.503], [8.017, 2.004, 21.503], [6.012, 8.018, 21.503], [5.01, 5.012, 22.525], [3.004, 3.006, 22.525], [5.01, 1.002, 22.525], [3.004, 7.016, 22.525], [1.0, 5.012, 22.525], [7.014, 3.006, 22.525], [1.0, 1.002, 22.525], [7.014, 7.016, 22.525], [3.005, 5.012, 23.184], [1.0, 3.006, 23.184], [3.005, 1.002, 23.184], [1.0, 7.016, 23.184], [7.015, 5.012, 23.184], [5.009, 3.006, 23.184], [7.015, 1.002, 23.184], [5.009, 7.016, 23.184]]}}, {"contact_face": "(010)", "contact_strains_percent": [-2.3, -2.4], "area_angstrom2": 80.4, "formula": "As44B80Cr80Ga46", "electron_barrier_eV": 0.63, "hole_barrier_eV": 0.6, "interface_energy_J_per_m2": 2.38, "rough_electron_barriers_at_the_semiconductors_upper_and_lower_faces_from_the_field_in_its_middle_eV": [0.36, 0.89], "k_mesh": [4, 4, 1], "largest_force_eV_per_angstrom": 0.111, "relaxation_settled": true, "thickest_mixed_layer_angstrom": 0.0, "contact_atoms": 160, "contact_atoms_over_3.6_angstrom_from_the_semiconductors": 108, "structure_from_the_learned_potential": {"lattice_angstrom": [[4.01, 8.019, 0.0], [-8.019, 4.01, 0.0], [0.03, 3.467, 40.828]], "species": ["Cr", "Cr", "Cr", "Cr", "Cr", "Cr", "Cr", "Cr", "Cr", "Cr", "B", "B", "B", "B", "B", "B", "B", "B", "B", "B", "B", "B", "B", "B", "B", "B", "B", "B", "B", "B", "Cr", "Cr", "Cr", "Cr", "Cr", "Cr", "Cr", "Cr", "Cr", "Cr", "As", "As", "As", "Ga", "Ga", "Ga", "Ga", "As", "As", "Ga", "Ga", "Ga", "Ga", "Ga", "As", "As", "As", "As", "As", "Ga", "Ga", "Ga", "Ga", "Ga", "As", "As", "As", "As", "As", "Ga", "Ga", "Ga", "Ga", "Ga", "As", "As", "As", "As", "As", "Ga", "Ga", "Ga", "Ga", "Ga", "As", "As", "As", "As", "As", "Ga", "Ga", "Ga", "Ga", "Ga", "As", "As", "As", "As", "As", "Ga", "Ga", "Ga", "Ga", "Ga", "As", "As", "As", "As", "As", "Ga", "Ga", "Ga", "Ga", "Ga", "As", "As", "As", "As", "As", "Ga", "Ga", "Ga", "Ga", "Ga", "Ga", "Ga", "As", "As", "As", "As", "Cr", "Cr", "Cr", "Cr", "Cr", "Cr", "Cr", "Cr", "Cr", "Cr", "B", "B", "B", "B", "B", "B", "B", "B", "B", "B", "B", "B", "B", "B", "B", "B", "B", "B", "B", "B", "Cr", "Cr", "Cr", "Cr", "Cr", "Cr", "Cr", "Cr", "Cr", "Cr", "Cr", "Cr", "Cr", "Cr", "Cr", "Cr", "Cr", "Cr", "Cr", "Cr", "B", "B", "B", "B", "B", "B", "B", "B", "B", "B", "B", "B", "B", "B", "B", "B", "B", "B", "B", "B", "Cr", "Cr", "Cr", "Cr", "Cr", "Cr", "Cr", "Cr", "Cr", "Cr", "Cr", "Cr", "Cr", "Cr", "Cr", "Cr", "Cr", "Cr", "Cr", "Cr", "B", "B", "B", "B", "B", "B", "B", "B", "B", "B", "B", "B", "B", "B", "B", "B", "B", "B", "B", "B", "Cr", "Cr", "Cr", "Cr", "Cr", "Cr", "Cr", "Cr", "Cr", "Cr"], "cartesian_positions_angstrom": [[-3.51, 2.227, -16.204], [-0.309, 4.634, -16.201], [-0.711, 1.827, -16.198], [-2.316, 10.649, -16.201], [-5.508, 8.247, -16.197], [-5.918, 5.441, -16.197], [-2.715, 7.844, -16.191], [0.099, 7.443, -16.188], [-3.115, 5.037, -16.187], [2.905, 7.04, -16.183], [-1.107, 9.04, -15.555], [0.897, 3.027, -15.553], [-4.714, 3.839, -15.548], [1.31, 5.843, -15.544], [-1.517, 6.233, -15.542], [-1.917, 3.434, -15.534], [-7.527, 4.238, -15.53], [-4.32, 6.635, -15.523], [1.695, 8.641, -15.518], [-3.906, 9.454, -15.508], [-0.916, 10.444, -14.61], [1.115, 4.43, -14.584], [-1.321, 7.641, -14.571], [-2.117, 2.03, -14.54], [-4.109, 8.045, -14.533], [0.712, 1.636, -14.53], [-1.733, 4.837, -14.516], [-4.523, 5.225, -14.514], [-3.713, 10.864, -14.504], [1.51, 7.24, -14.504], [-0.102, 6.026, -13.935], [-6.114, 4.024, -13.927], [-0.507, 3.233, -13.919], [3.104, 8.468, -13.895], [-3.323, 3.602, -13.881], [-5.706, 6.857, -13.869], [-2.937, 6.445, -13.872], [2.72, 5.627, -13.864], [0.272, 8.87, -13.864], [-2.49, 9.244, -13.832], [-1.221, 7.534, -12.303], [1.006, 4.382, -12.305], [-4.987, 2.614, -12.278], [-7.325, 5.424, -12.142], [-2.01, 2.018, -12.13], [-1.932, 4.826, -12.083], [1.731, 7.246, -12.092], [-4.337, 6.78, -11.804], [-3.912, 9.217, -11.786], [-2.151, 10.008, -10.064], [-6.13, 6.052, -10.036], [-1.277, 5.864, -9.845], [1.205, 6.145, -9.842], [-1.996, 2.008, -9.716], [-1.962, 7.975, -8.637], [-6.007, 4.01, -8.62], [1.958, 4.063, -8.61], [2.015, 8.011, -8.415], [-1.98, 4.002, -8.384], [-4.007, 8.016, -7.212], [-0.042, 8.068, -7.067], [-7.96, 3.986, -7.076], [-4.055, 4.007, -7.076], [0.059, 3.966, -7.032], [-4.027, 2.022, -5.647], [-4.022, 6.04, -5.709], [-3.998, 9.984, -5.7], [0.019, 1.97, -5.646], [-0.0, 6.023, -5.678], [2.005, 6.015, -4.253], [-2.005, 2.005, -4.253], [-2.005, 6.015, -4.253], [-2.005, 10.024, -4.253], [-6.015, 6.015, -4.253], [2.005, 8.019, -2.835], [-2.005, 4.01, -2.835], [-2.005, 8.019, -2.835], [-6.015, 4.01, -2.835], [2.005, 4.01, -2.835], [-4.01, 8.019, -1.418], [4.01, 8.019, -1.418], [0.0, 4.01, -1.418], [0.0, 8.019, -1.418], [-4.01, 4.01, -1.418], [-4.01, 10.024, 0.0], [0.0, 2.005, 0.0], [0.0, 6.015, 0.0], [-4.01, 2.005, 0.0], [-4.01, 6.015, 0.0], [-2.005, 6.015, 1.418], [-2.005, 10.024, 1.418], [-6.015, 6.015, 1.418], [2.005, 6.015, 1.418], [-2.005, 2.005, 1.418], [-2.005, 8.019, 2.835], [-6.015, 4.01, 2.835], [2.005, 4.01, 2.835], [2.005, 8.019, 2.835], [-2.005, 4.01, 2.835], [0.0, 4.01, 4.253], [0.0, 8.019, 4.253], [-4.01, 4.01, 4.253], [-4.01, 8.019, 4.253], [0.0, 0.0, 4.253], [0.056, 6.041, 5.721], [-4.046, 2.011, 5.739], [-4.032, 5.982, 5.674], [-4.097, 10.028, 5.675], [0.039, 2.0, 5.618], [-1.928, 1.965, 7.025], [-1.994, 6.048, 7.045], [-2.145, 9.989, 7.108], [-6.048, 6.09, 7.115], [2.019, 5.971, 7.271], [-1.502, 3.98, 8.454], [-2.404, 7.961, 8.535], [-6.18, 4.056, 8.551], [-5.714, 7.944, 8.603], [2.244, 8.135, 8.617], [-3.835, 3.971, 8.926], [-0.095, 8.071, 9.166], [-0.848, 3.786, 10.963], [-6.084, 7.405, 10.985], [-3.264, 7.538, 11.051], [-1.26, 1.004, 11.084], [-6.573, 4.466, 11.073], [2.53, 6.19, 11.204], [-0.528, 6.588, 11.21], [-0.242, 9.565, 11.224], [-3.674, 4.494, 11.283], [0.322, 2.29, 12.734], [-2.52, 2.698, 12.763], [0.725, 5.116, 12.78], [1.103, 7.887, 12.794], [-4.881, 5.918, 12.805], [-5.259, 3.112, 12.816], [-4.086, 11.504, 12.829], [-2.08, 5.504, 12.837], [-1.649, 8.287, 12.849], [-4.488, 8.701, 12.855], [-0.88, 3.89, 13.44], [-1.284, 1.083, 13.444], [-2.871, 9.906, 13.444], [-6.102, 7.508, 13.453], [-6.493, 4.703, 13.457], [-3.278, 7.107, 13.486], [2.33, 6.297, 13.496], [-0.074, 9.507, 13.538], [-0.474, 6.697, 13.545], [-3.69, 4.303, 13.555], [-1.079, 2.488, 14.425], [-6.299, 6.105, 14.444], [-2.681, 11.314, 14.456], [2.532, 7.707, 14.457], [2.125, 4.892, 14.467], [-0.672, 5.282, 14.473], [-3.077, 8.512, 14.48], [-3.487, 5.712, 14.492], [-3.885, 2.893, 14.494], [-0.27, 8.104, 14.502], [0.521, 3.686, 15.104], [0.123, 0.894, 15.108], [1.34, 9.309, 15.118], [-2.273, 4.088, 15.123], [-4.694, 7.304, 15.129], [0.933, 6.496, 15.13], [-5.098, 4.506, 15.133], [-4.284, 10.111, 15.134], [-1.481, 9.715, 15.14], [-1.878, 6.897, 15.145], [-3.884, 2.894, 16.766], [-3.482, 5.7, 16.766], [-6.292, 6.099, 16.755], [-1.076, 2.49, 16.753], [-3.083, 8.506, 16.763], [2.13, 4.894, 16.758], [-0.674, 5.295, 16.762], [-2.683, 11.313, 16.757], [2.533, 7.704, 16.756], [-0.274, 8.105, 16.768], [-5.09, 4.496, 17.4], [-4.689, 7.301, 17.4], [0.526, 3.692, 17.393], [-2.28, 4.094, 17.398], [-4.288, 10.109, 17.401], [0.929, 6.5, 17.399], [-1.879, 6.9, 17.404], [0.124, 0.887, 17.394], [1.33, 9.308, 17.396], [-1.48, 9.709, 17.402], [-5.29, 3.093, 18.425], [-4.889, 5.899, 18.424], [0.325, 2.29, 18.42], [-2.48, 2.691, 18.423], [-4.488, 8.705, 18.424], [0.727, 5.095, 18.422], [-2.079, 5.496, 18.426], [-4.086, 11.514, 18.422], [1.129, 7.904, 18.423], [-1.68, 8.305, 18.427], [-6.493, 4.697, 19.059], [-6.091, 7.502, 19.06], [-0.876, 3.892, 19.06], [-3.684, 4.295, 19.062], [2.33, 6.3, 19.06], [-0.475, 6.7, 19.062], [-3.284, 7.102, 19.062], [-1.278, 1.088, 19.059], [-0.074, 9.508, 19.062], [-2.883, 9.91, 19.061], [-5.288, 3.091, 20.701], [-4.887, 5.898, 20.7], [0.326, 2.289, 20.701], [-2.48, 2.69, 20.701], [-4.486, 8.705, 20.701], [0.727, 5.095, 20.701], [-2.079, 5.496, 20.701], [-4.085, 11.512, 20.702], [1.129, 7.904, 20.701], [-1.679, 8.304, 20.702], [-6.492, 4.694, 21.337], [-6.091, 7.502, 21.336], [-0.878, 3.892, 21.338], [-3.684, 4.293, 21.337], [2.33, 6.299, 21.337], [-0.477, 6.7, 21.336], [-3.284, 7.101, 21.337], [-1.278, 1.086, 21.338], [-0.076, 9.507, 21.338], [-2.883, 9.908, 21.338], [-2.683, 11.311, 22.363], [-6.291, 6.098, 22.36], [-1.078, 2.489, 22.364], [-3.885, 2.89, 22.363], [2.129, 4.896, 22.361], [-0.677, 5.296, 22.36], [-3.484, 5.697, 22.359], [2.53, 7.702, 22.362], [-0.276, 8.104, 22.36], [-3.084, 8.504, 22.363], [0.125, 0.887, 23.006], [0.526, 3.692, 23.004], [-2.28, 4.092, 23.006], [-5.088, 4.494, 22.999], [0.927, 6.5, 23.0], [-1.88, 6.9, 23.002], [-4.687, 7.302, 22.999], [1.328, 9.307, 23.003], [-1.479, 9.707, 23.003], [-4.286, 10.109, 23.004]]}, "structure_relaxed_in_r2scan": {"lattice_angstrom": [[4.01, 8.019, 0.0], [-8.019, 4.01, 0.0], [0.008, 3.445, 40.85]], "species": ["Cr", "Cr", "Cr", "Cr", "Cr", "Cr", "Cr", "Cr", "Cr", "Cr", "B", "B", "B", "B", "B", "B", "B", "B", "B", "B", "B", "B", "B", "B", "B", "B", "B", "B", "B", "B", "Cr", "Cr", "Cr", "Cr", "Cr", "Cr", "Cr", "Cr", "Cr", "Cr", "As", "As", "As", "Ga", "Ga", "Ga", "Ga", "As", "As", "Ga", "Ga", "Ga", "Ga", "Ga", "As", "As", "As", "As", "As", "Ga", "Ga", "Ga", "Ga", "Ga", "As", "As", "As", "As", "As", "Ga", "Ga", "Ga", "Ga", "Ga", "As", "As", "As", "As", "As", "Ga", "Ga", "Ga", "Ga", "Ga", "As", "As", "As", "As", "As", "Ga", "Ga", "Ga", "Ga", "Ga", "As", "As", "As", "As", "As", "Ga", "Ga", "Ga", "Ga", "Ga", "As", "As", "As", "As", "As", "Ga", "Ga", "Ga", "Ga", "Ga", "As", "As", "As", "As", "As", "Ga", "Ga", "Ga", "Ga", "Ga", "Ga", "Ga", "As", "As", "As", "As", "Cr", "Cr", "Cr", "Cr", "Cr", "Cr", "Cr", "Cr", "Cr", "Cr", "B", "B", "B", "B", "B", "B", "B", "B", "B", "B", "B", "B", "B", "B", "B", "B", "B", "B", "B", "B", "Cr", "Cr", "Cr", "Cr", "Cr", "Cr", "Cr", "Cr", "Cr", "Cr", "Cr", "Cr", "Cr", "Cr", "Cr", "Cr", "Cr", "Cr", "Cr", "Cr", "B", "B", "B", "B", "B", "B", "B", "B", "B", "B", "B", "B", "B", "B", "B", "B", "B", "B", "B", "B", "Cr", "Cr", "Cr", "Cr", "Cr", "Cr", "Cr", "Cr", "Cr", "Cr", "Cr", "Cr", "Cr", "Cr", "Cr", "Cr", "Cr", "Cr", "Cr", "Cr", "B", "B", "B", "B", "B", "B", "B", "B", "B", "B", "B", "B", "B", "B", "B", "B", "B", "B", "B", "B", "Cr", "Cr", "Cr", "Cr", "Cr", "Cr", "Cr", "Cr", "Cr", "Cr"], "cartesian_positions_angstrom": [[-3.491, 2.234, -16.222], [-0.292, 4.644, -16.222], [-0.698, 1.838, -16.212], [-2.301, 10.658, -16.214], [-5.494, 8.253, -16.216], [-5.901, 5.45, -16.215], [-2.699, 7.853, -16.214], [0.116, 7.453, -16.214], [-3.096, 5.048, -16.202], [2.921, 7.048, -16.2], [-1.089, 9.049, -15.569], [0.913, 3.036, -15.561], [-4.698, 3.849, -15.562], [1.322, 5.852, -15.558], [-1.495, 6.244, -15.555], [-1.899, 3.443, -15.542], [-7.506, 4.249, -15.546], [-4.301, 6.645, -15.534], [1.712, 8.651, -15.53], [-3.891, 9.465, -15.527], [-0.898, 10.454, -14.606], [1.128, 4.442, -14.58], [-1.305, 7.652, -14.569], [-2.096, 2.039, -14.541], [-4.093, 8.055, -14.545], [0.731, 1.64, -14.54], [-1.71, 4.845, -14.538], [-4.502, 5.232, -14.524], [-3.697, 10.879, -14.518], [1.524, 7.248, -14.524], [-0.086, 6.041, -13.949], [-6.091, 4.031, -13.933], [-0.484, 3.247, -13.939], [3.119, 8.468, -13.917], [-3.308, 3.615, -13.908], [-5.69, 6.865, -13.908], [-2.915, 6.457, -13.896], [2.739, 5.635, -13.901], [0.289, 8.874, -13.906], [-2.481, 9.258, -13.877], [-1.206, 7.539, -12.298], [1.026, 4.41, -12.312], [-4.994, 2.61, -12.281], [-7.3, 5.433, -12.158], [-1.995, 2.008, -12.144], [-1.962, 4.855, -12.063], [1.848, 7.202, -12.05], [-4.336, 6.764, -11.821], [-3.89, 9.223, -11.826], [-2.17, 9.98, -10.016], [-6.191, 6.054, -10.016], [-1.257, 5.838, -9.841], [1.207, 6.187, -9.842], [-2.013, 2.007, -9.714], [-1.993, 7.941, -8.614], [-6.016, 4.008, -8.59], [1.971, 4.084, -8.611], [1.986, 8.018, -8.371], [-1.975, 4.003, -8.36], [-4.022, 8.015, -7.198], [-0.066, 8.076, -7.053], [-7.978, 3.989, -7.063], [-4.05, 4.01, -7.069], [0.073, 3.967, -7.037], [-4.03, 2.031, -5.633], [-4.024, 6.042, -5.693], [-4.0, 9.984, -5.686], [0.02, 1.974, -5.636], [-0.002, 6.023, -5.671], [2.005, 6.015, -4.253], [-2.005, 2.005, -4.253], [-2.005, 6.015, -4.253], [-2.005, 10.024, -4.253], [-6.015, 6.015, -4.253], [2.005, 8.019, -2.835], [-2.005, 4.01, -2.835], [-2.005, 8.019, -2.835], [-6.015, 4.01, -2.835], [2.005, 4.01, -2.835], [-4.01, 8.019, -1.418], [4.01, 8.019, -1.418], [0.0, 4.01, -1.418], [0.0, 8.019, -1.418], [-4.01, 4.01, -1.418], [-4.01, 10.024, 0.0], [0.0, 2.005, 0.0], [0.0, 6.015, 0.0], [-4.01, 2.005, 0.0], [-4.01, 6.015, 0.0], [-2.005, 6.015, 1.418], [-2.005, 10.024, 1.418], [-6.015, 6.015, 1.418], [2.005, 6.015, 1.418], [-2.005, 2.005, 1.418], [-2.005, 8.019, 2.835], [-6.015, 4.01, 2.835], [2.005, 4.01, 2.835], [2.005, 8.019, 2.835], [-2.005, 4.01, 2.835], [0.0, 4.01, 4.253], [0.0, 8.019, 4.253], [-4.01, 4.01, 4.253], [-4.01, 8.019, 4.253], [0.0, 0.0, 4.253], [0.048, 6.041, 5.709], [-4.024, 2.017, 5.725], [-4.034, 5.992, 5.665], [-4.097, 10.034, 5.663], [0.048, 2.008, 5.622], [-1.915, 1.977, 7.042], [-2.003, 6.003, 7.037], [-2.123, 10.064, 7.063], [-6.026, 6.119, 7.122], [2.016, 5.954, 7.266], [-1.516, 3.992, 8.485], [-2.262, 8.026, 8.447], [-6.148, 4.08, 8.538], [-5.637, 7.963, 8.621], [2.294, 8.122, 8.599], [-3.829, 3.932, 8.968], [0.0, 8.042, 9.196], [-0.818, 3.764, 11.028], [-6.077, 7.369, 11.012], [-3.204, 8.15, 10.777], [-1.236, 1.018, 11.088], [-6.585, 4.476, 11.074], [2.51, 6.197, 11.174], [-0.588, 6.582, 11.222], [-0.24, 9.56, 11.213], [-3.694, 4.486, 11.307], [0.32, 2.265, 12.783], [-2.523, 2.678, 12.749], [0.726, 5.093, 12.762], [1.098, 7.877, 12.789], [-4.908, 5.876, 12.818], [-5.272, 3.094, 12.81], [-4.095, 11.496, 12.817], [-2.089, 5.465, 12.832], [-1.66, 8.273, 12.81], [-4.49, 8.674, 12.797], [-0.883, 3.868, 13.446], [-1.287, 1.067, 13.444], [-2.889, 9.891, 13.424], [-6.1, 7.481, 13.447], [-6.502, 4.682, 13.468], [-3.293, 7.078, 13.443], [2.327, 6.274, 13.464], [-0.083, 9.487, 13.51], [-0.481, 6.675, 13.511], [-3.693, 4.278, 13.542], [-1.091, 2.469, 14.423], [-6.305, 6.085, 14.452], [-2.688, 11.289, 14.447], [2.52, 7.683, 14.439], [2.119, 4.874, 14.444], [-0.68, 5.265, 14.46], [-3.087, 8.487, 14.433], [-3.491, 5.693, 14.475], [-3.893, 2.869, 14.481], [-0.279, 8.082, 14.478], [0.512, 3.673, 15.101], [0.112, 0.868, 15.109], [1.33, 9.285, 15.119], [-2.282, 4.067, 15.128], [-4.692, 7.288, 15.111], [0.925, 6.476, 15.127], [-5.102, 4.484, 15.136], [-4.291, 10.084, 15.111], [-1.495, 9.69, 15.124], [-1.885, 6.882, 15.128], [-3.891, 2.875, 16.745], [-3.49, 5.681, 16.745], [-6.299, 6.08, 16.742], [-1.085, 2.472, 16.735], [-3.09, 8.488, 16.736], [2.123, 4.88, 16.738], [-0.682, 5.282, 16.739], [-2.689, 11.295, 16.737], [2.524, 7.686, 16.735], [-0.282, 8.086, 16.745], [-5.095, 4.478, 17.402], [-4.694, 7.285, 17.396], [0.519, 3.677, 17.394], [-2.286, 4.077, 17.402], [-4.293, 10.091, 17.397], [0.922, 6.483, 17.399], [-1.886, 6.884, 17.403], [0.118, 0.87, 17.397], [1.323, 9.29, 17.399], [-1.486, 9.691, 17.4], [-5.295, 3.075, 18.421], [-4.894, 5.883, 18.421], [0.319, 2.274, 18.418], [-2.487, 2.674, 18.421], [-4.493, 8.689, 18.418], [0.721, 5.079, 18.418], [-2.086, 5.481, 18.423], [-4.092, 11.496, 18.418], [1.122, 7.888, 18.42], [-1.686, 8.288, 18.422], [-6.497, 4.678, 19.053], [-6.096, 7.485, 19.05], [-0.882, 3.878, 19.054], [-3.69, 4.28, 19.055], [2.324, 6.283, 19.053], [-0.482, 6.684, 19.056], [-3.29, 7.086, 19.055], [-1.283, 1.069, 19.054], [-0.081, 9.491, 19.056], [-2.89, 9.893, 19.054], [-5.293, 3.076, 20.704], [-4.892, 5.884, 20.705], [0.32, 2.276, 20.704], [-2.487, 2.676, 20.705], [-4.492, 8.69, 20.703], [0.721, 5.083, 20.703], [-2.085, 5.482, 20.705], [-4.091, 11.498, 20.702], [1.122, 7.888, 20.704], [-1.684, 8.288, 20.705], [-6.496, 4.682, 21.336], [-6.096, 7.488, 21.336], [-0.883, 3.878, 21.338], [-3.689, 4.28, 21.337], [2.325, 6.285, 21.336], [-0.481, 6.685, 21.337], [-3.288, 7.088, 21.337], [-1.284, 1.073, 21.337], [-0.08, 9.492, 21.336], [-2.887, 9.893, 21.336], [-2.687, 11.298, 22.357], [-6.296, 6.085, 22.36], [-1.083, 2.476, 22.362], [-3.89, 2.876, 22.359], [2.125, 4.881, 22.359], [-0.682, 5.282, 22.358], [-3.488, 5.683, 22.356], [2.526, 7.688, 22.358], [-0.28, 8.089, 22.357], [-3.088, 8.49, 22.361], [0.119, 0.873, 23.019], [0.521, 3.682, 23.015], [-2.285, 4.08, 23.023], [-5.092, 4.48, 23.016], [0.922, 6.485, 23.017], [-1.886, 6.885, 23.02], [-4.691, 7.286, 23.012], [1.323, 9.291, 23.018], [-1.484, 9.693, 23.017], [-4.289, 10.096, 23.016]]}}], "notes_on_the_results": {"notes": ["in cell 1 the two interfaces together are rich in the semiconductor's anions, as the search could choose among a face's endings and add atoms; a real contact with fewer to draw on could have another barrier", "the search could add or remove atoms at the chemical potentials given, as if from a reservoir, and the interface energy includes what that gained; had the two crystals been their only source, with pure elements left over, the same cells would give 2.33 J/m², or less if those elements reacted in turn", "the calculated gap is 0.2 to 0.4 eV narrower than the measured one"]}, "run_times": ["structure search with the learned potential PET-MAD, 5 runs (121 to 250 atoms): 626 to 1,483 s each on 16 vCPUs (AMD EPYC, Intel Xeon).", "r²SCAN relaxation in our DFT code, 2 runs (196 to 250 atoms): 270 to 881 s each on 16 vCPUs (AMD EPYC).", "r²SCAN single point in our DFT code (196 atoms): 427 s on 60 vCPUs (AMD EPYC).", "r²SCAN single point in our DFT code (250 atoms): 425 s on 60 vCPUs (AMD EPYC)."]}